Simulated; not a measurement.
{"formula": "SrMgSn", "space_group": "Pnma", "property": "vacancy", "of": {"defect": "Mg vacancy", "charge": 0}, "method": {"name": "r²SCAN supercell, relaxed in a fixed cell", "program": "dft", "known_error": "In 25 pure metals the vacancy's energy was 0.3 eV from the measured one on average and up to 1.1 eV off; no alloy or metallic compound was checked, and of magnetic compounds only two oxides, whose O vacancies were 0.3 and 0.9 eV too high."}, "notes": ["It is in a supercell of 72 atoms that repeats every 12.1 Å.", "In the compound the chemical potential of Mg is at most its element's, and wherever it is lower, the vacancy costs less by as much.", "The values leave out spin–orbit coupling."], "caution": "Some of these results are doubtful; see the notes after them.", "values": {"formation_energy_with_its_atom_put_in_its_element_eV": 1.23, "the_same_with_no_atom_moved_eV": 1.52, "element_as": "hcp Mg (space group P6_3/mmc)", "change_of_net_moment_muB": 0.0}, "structure": {"cell": {"a": 8.209, "b": 4.888, "c": 8.856}, "sites": [["Sr", "4c", 0.0109, 0.25, 0.1895], ["Mg", "4c", 0.1474, 0.25, 0.5678], ["Sn", "4c", 0.2788, 0.25, 0.8931]], "relaxed_in": "r²SCAN", "starting_structure": "a measured one from the Crystallography Open Database"}, "ground_state": {"method": "r²SCAN", "program": "dft", "energy_above_hull_meV_per_atom": 0, "magnetic_order": "none"}, "notes_on_the_results": {"notes": ["The energy with no atom moved is rough, since it adds the gain by relaxing as found on the relaxation's coarser k-points.", "Relaxing moves the nearest atoms: 4 Sn by 0.02 to 0.20 Å outwards; 3 Sr by 0.26 Å inwards on average.", "The defect shifts the Fermi level of so small a cell, so the energy can lie 0.5 eV above a lone defect's.", "The final run's finer k-points raised the vacancy's energy by 0.10 eV, which is included. A learned potential (PET-OMat) gave DFT its first guess, and found no other low minimum by pushing the atoms around this vacancy.", "The remaining notes are on the crystal's structure and ground state.", "The ground state's bands, in r²SCAN, touch or overlap only slightly, and that functional can close a real gap."]}, "run_times": {"this_property": ["The learned potential PET-OMat, relaxations of a supercell with a vacancy (71 atoms, 1 defect position): 20 s on 16 vCPUs (Intel Xeon).", "r²SCAN relaxation in a fixed cell, 2 runs (4 k-points, 4 steps): 19 s (72 atoms) and 36 s (71 atoms) on 16 vCPUs (AMD EPYC).", "r²SCAN single point, 4 runs (71 atoms): from 24 s (4 k-points) to 91 s (3×3×3 k-mesh) on 16 vCPUs, summing to 3.7 min.", "r²SCAN single point, 2 runs (12 atoms): 9 s (24 k-points) and 18 s (162 k-points) on 4 vCPUs (AMD EPYC).", "Together these used 81 vCPU-minutes.", "Its runs, timed or not, include those on the perfect crystal, but not any shared ones behind its element's energy."]}}